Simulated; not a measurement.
{"formula": "Pd3Ga7", "space_group": "Im-3m", "property": "Seebeck coefficient against doping and temperature", "of": {"carriers": "holes"}, "method": {"name": "Boltzmann equation at a constant relaxation time, on HSE06's bands with spin–orbit coupling, as our own script fitted them to its levels and r²SCAN's", "program": "The DFT code and BoltzTraP2 26.3.1", "known_error": "In our tests on five undoped semimetals at 300 K, it had the wrong sign in two, and missed the measured coefficients by 8 to 79 μV/K, while it gave another, Fe₂VAl, a false gap of about 1 eV. In later tests with the DFT code on ScAs and WSi₂, whose bands overlap by over 1 eV, it had the right signs, and missed their small coefficients by up to 7 μV/K. Our only test on a doped crystal whose bands overlap by over 0.1 eV in r²SCAN was Cu₃SbSe₄, which is really a semiconductor, and there it missed measured coefficients by up to 370 μV/K."}, "notes": ["Each mass is that of one parabolic band with as many holes and the same conductivity or Seebeck coefficient. Those are of the holes alone, and count the undoped crystal's own among them.", "While one sign of carrier conducts, the coefficient depends on how the relaxation time changes with energy, and not on its length. The second set of values has scattering in proportion to the density of states, which in doped crystals missed measurements by more, nearly always falling short, and sometimes had the wrong sign. Among undoped semimetals it had the measured sign in CoSi, NbP, NbAs, TaAs and ScAs, but on r²SCAN's bands not in Fe₂VAl.", "Doping only moves the Fermi level in the static crystal's bands, which is crude at 10²¹ per cm³. Phonon drag and polarons are left out, and whether the crystal can be so doped or so heated isn't calculated."], "caution": "Some of these results are doubtful; see the notes after them.", "structure": {"cell": {"a": 8.78}, "sites": [["Pd", "12e", 0.3437, 0, 0], ["Ga", "12d", 0.25, 0, 0.5], ["Ga", "16f", 0.1638, 0.1638, 0.1638]], "relaxed_in": "r²SCAN", "starting_structure": "a calculated one from the Materials Project"}, "values": {"net_doping_per_cm3": [1e+18, 1e+19, 1e+20, 1e+21], "seebeck_coefficient_microvolt_per_K": {"300 K": [2, 2, 1, 1], "600 K": [2, 2, 2, 1], "900 K": [4, 4, 4, 3]}, "seebeck_coefficient_with_scattering_by_density_of_states_microvolt_per_K": {"300 K": [-8, -8, -8, -3], "600 K": [-14, -14, -14, -13], "900 K": [-18, -18, -18, -20]}, "conductivity_over_relaxation_time_1e18_per_ohm_m_s": {"300 K": [600, 600, 610, 600], "600 K": [600, 600, 600, 600], "900 K": [600, 600, 600, 600]}, "undoped_seebeck_coefficient_microvolt_per_K": {"300 K": 2, "600 K": 2, "900 K": 4}, "undoped_seebeck_coefficient_with_scattering_by_density_of_states_microvolt_per_K": {"300 K": -8, "600 K": -14, "900 K": -18}, "undoped_conductivity_over_relaxation_time_1e18_per_ohm_m_s": {"300 K": 600, "600 K": 600, "900 K": 600}, "undoped_carriers_of_each_sign_per_cm3": {"300 K": 2.7e+21, "600 K": 2.7e+21, "900 K": 2.7e+21}, "fermi_level_below_the_valence_band_top_eV": {"300 K": [1.38, 1.38, 1.38, 1.46], "600 K": [1.37, 1.37, 1.38, 1.46], "900 K": [1.36, 1.37, 1.37, 1.45]}, "conductivity_mass_in_electron_masses": {"300 K": [0.3, 0.3, 0.3, 0.32], "600 K": [0.3, 0.3, 0.31, 0.32], "900 K": [0.31, 0.31, 0.31, 0.33]}, "seebeck_mass_in_electron_masses": {"300 K": [0.78, 0.78, 0.78, 0.78], "600 K": [0.8, 0.8, 0.8, 0.84], "900 K": [0.82, 0.82, 0.82, 0.86]}, "highest_power_factor_over_relaxation_time_1e10_W_per_m_K2_s": {"300 K": 0.3, "600 K": 0.19, "900 K": 0.83}, "doping_at_that_power_factor_per_cm3": {"300 K": 1e+17, "600 K": 1e+17, "900 K": 1e+17}, "seebeck_coefficient_at_that_power_factor_microvolt_per_K": {"300 K": 2, "600 K": 2, "900 K": 4}, "overlap_of_these_bands_eV": 2.14}, "ground_state": {"method": "r²SCAN", "program": "dft", "energy_above_hull_meV_per_atom": 0, "magnetic_order": "none"}, "notes_on_the_results": {"notes": ["The bands are r²SCAN's, corrected by a fit to HSE06's own levels at 34 k-points. Near the edges the fit misses a point that is left out of it by about 6 meV, on average.", "The bands have an overlap of 2.14 eV, against an overlap of 1.89 eV in r²SCAN with spin–orbit coupling. A narrow gap or an overlap can change much with the method, and these results with it.", "Within 0.3 eV of their top, the valence bands have maxima at Γ (one valley) and at Γ (one valley, 0.09 eV lower).", "BoltzTraP2 interpolated the bands from 515 k-points that symmetry leaves distinct, and misses further points in and around the overlap by about 8 meV.", "If the real crystal has a gap, even HSE06 may leave it too narrow or closed, since the structure was relaxed without one, which can move the bonds that set it.", "The undoped crystal's own electrons and holes change the coefficient by 10 μV/K or more up to 10²¹ per cm³ at 300 K, up to 10²¹ at 600 K and up to 10²¹ at 900 K, and the second set's often at heavier doping and lower temperature too. Those values hang on the overlap, and on giving electrons and holes the same relaxation time.", "The undoped values hang on the overlap, and the coefficient above all on the assumption that electrons and holes have the same relaxation time. At 300, 600 and 900 K the two sets disagree even in its sign, so the bands alone don't settle it.", "The highest power factor is sought among the dopings of 10¹⁷ to 10²¹ per cm³ that give the coefficient the carriers' own sign, and leave the Fermi level within 0.5 eV of the overlap. At 300, 600 and 900 K it is still rising at one of those limits. At 300, 600 and 900 K its coefficient is under 100 μV/K in size, so the carriers' own conduction of heat would leave a poor thermoelectric."]}, "run_times": {"this_property": ["r²SCAN+SOC single point with band energies, 14 runs (20 atoms, 6×6×6 k-mesh): from 26 s (bands at 4 k-points) to 85 s (bands at 51 k-points) on 16 vCPUs, summing to 14 min.", "Gaussian-process model of a hybrid's correction to the bands, 3 runs: 2 s each on 4 vCPUs (Intel Xeon), summing to 6 s.", "HSE06+SOC single point with band energies, 5 runs (20 atoms, 3×3×3 k-mesh, bands at 6 k-points, light settings): 2.9 to 3.9 min each on 16 vCPUs (AMD EPYC), summing to 18 min.", "BoltzTraP2, band interpolation and Boltzmann transport (20 atoms, 22 bands, 515 irreducible k-points): 10 s on 4 vCPUs (Intel Xeon).", "BoltzTraP2, band interpolation and search for valleys (20 atoms, 22 bands, 515 irreducible k-points): 6 s on 4 vCPUs (Intel Xeon).", "Together these used 8.4 vCPU-hours."]}}